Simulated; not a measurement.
{"formula": "Ag3Bi3TiS8", "space_group": "R-3m", "property": "band gap under pressure", "method": {"name": "r²SCAN, from cells of slightly less and more volume with the shape and atoms relaxed, at 0 K", "program": "dft", "known_error": "In our tests of r²SCAN on nine mostly stiff crystals without moments, the gap's dE/d ln V was on average 1.0 eV from the measured one and its dE/dP 7 meV per GPa, though a soft crystal's error per GPa can be many times that."}, "notes": ["The slopes leave out spin–orbit coupling, which can change them.", "The remaining notes are on the crystal's structure and ground state.", "r²SCAN puts Cu's and Ag's filled d levels too high, so such a compound's gap is typically 0.6 to 1.1 eV too narrow, and can close."], "values": {"gap_slope_with_pressure_meV_per_GPa": -53.0, "gap_slope_with_log_volume_eV": 3.13, "least_direct_gap_slope_with_log_volume_eV": 3.12, "hydrostatic_bulk_modulus_GPa": 59.0}, "structure": {"cell": {"a": 7.88, "c": 19.103}, "sites": [["Ag", "9d", 0.5, 0, 0.5], ["Bi", "9e", 0.5, 0, 0], ["Ti", "3a", 0, 0, 0], ["S", "6c", 0, 0, 0.2455], ["S", "18h", 0.1483, 0.8517, 0.0756]], "relaxed_in": "r²SCAN", "starting_structure": "a calculated one from the Alexandria database"}, "ground_state": {"method": "r²SCAN", "program": "dft", "energy_above_hull_meV_per_atom": 30, "band_gap_eV": 0.63, "band_gap_with_spin_orbit_eV": 0.55, "magnetic_order": "none"}, "notes_on_the_results": {"notes": ["With 2% less and more volume (steps of 0.02 in ln V), and the shape and atoms relaxed, the pressure changes by +1.24 and −1.12 GPa, which is a bulk modulus of 59.0 GPa. Each 1% of volume changes a by 0.22% and c by 0.55%.", "The r²SCAN gap changes by −63 meV when squeezed and by +62 meV when stretched, so dE/d ln V is 3.13 eV and dE/dP is −53.0 meV per GPa.", "The least direct gap changes by −63 meV when squeezed and by +62 meV when stretched, so its dE/d ln V is 3.12 eV and its dE/dP is −52.9 meV per GPa."]}, "run_times": {"this_property": ["r²SCAN relaxation in a fixed cell, 5 runs (15 atoms, 5×5×5 k-mesh): from 8 s (1 step) to 14 s (4 steps) on 16 vCPUs (AMD EPYC), summing to 57 s.", "r²SCAN single point with band energies, 3 runs (15 atoms, 4×4×4 k-mesh, bands at 15 k-points): 14 to 15 s each on 4 vCPUs (AMD EPYC), summing to 44 s.", "Together these used 18 vCPU-minutes."]}}